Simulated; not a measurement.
{"series": "A film of polar (Pca2₁) Hf₀.₅Zr₀.₅O₂ (001), 8 cation planes thick, at the polar bulk's lattice, between two like electrodes, with 1 O added for each outermost cation at the top face", "what_changes": "both electrodes", "about": "These values are gathered from the members' own records, and the series may have further members that aren't given here. A pair of members is compared in the methods that have both. The methods disagree on it if two put it in opposite orders, each by more than any stated margin, and it's otherwise too close to tell if one is within that margin. Signs are counted likewise. A percentage is null where the mean size is within the margin. Agreement between methods doesn't show that they're right.", "quantities": [{"quantity": "the electron barrier at the top electrode, with the polarisation pointing towards it, with HSE06's band edges, in eV", "methods_and_checks": ["Each is a shorted, periodic stack at 0 K, relaxed in r²SCAN+rVV10 in VASP from one domain, with interfaces that the learned potential PET-MAD proposed. The other methods are single points on that structure. The electrodes are strained onto the film, by amounts and in cells that can differ between members. An alloy is one ordered arrangement. A stack with an electrode of pure Fe, Co or Ni has collinear spin, and any other has no spin, even if it's magnetic. A barrier is the distance from the Fermi level to the film's band edge, extrapolated to its outermost cations along the straight line of the electrostatic potential at its middle's atoms, whose slope is the field. In a polar (001) fluorite that line is fitted with a tail from each face, which falls to 31% a plane, so its field is the one that the middle would have without the faces' distortions. The values with HSE06's edges are r²SCAN+rVV10's, moved by HSE06's shift of the edge in the film's bulk, so for one bulk their changes are r²SCAN+rVV10's own. These ideal interfaces miss our marks against measured ones, which are rough, oxidised and full of defects. Our 52 barriers with HSE06's edges are a mean of 0.6 eV (28%) off, counting three that we couldn't calculate as wholly wrong, and their changes between electrodes 0.47 eV (94%), with 71% of signs right. In GaN the Fermi level always came out too near the valence band, by up to 1.2 eV. In our own tests, HSE06 in the whole stack differed from its edges alone by a mean of 0.15 eV, and by up to 0.7 (25%). An electrode twice as thick moved two stacks' barriers by up to 0.07 eV (3%), and Quantum ESPRESSO matched VASP's PBEsol barriers to a mean of 0.01 eV (under 1%). Faces of nearly the same energy can have very different barriers, and the search can miss a lower one. Between HfO₂, Hf₀.₅Zr₀.₅O₂ and ZrO₂ on one electrode, beyond the usual shift between those films, 30% of the barriers differed by over 0.25 eV (14% of their mean), and the worst by 2.5 eV, which can reverse the change on switching. So such a difference may come from the face that was found, and not from the film or electrode."], "members": [{"member": "Mo(110)", "note": "Its cell has 79 Å², with an electrode strained by up to 3%. The film is reconstructed at the face that the polarisation points towards, which can move a barrier by several tenths of an eV.", "HSE06's edges on r²SCAN+rVV10's line-up": 1.98}, {"member": "N-ended TiN(111)", "note": "Its cell has 79 Å², with an electrode strained by up to 1%. The film is reconstructed at the face that the polarisation points towards, which can move a barrier by several tenths of an eV. It has doubts on a distorted electrode and spin.", "HSE06's edges on r²SCAN+rVV10's line-up": 2.68}, {"member": "O-ended IrO₂(100)", "note": "Its cell has 79 Å², with an electrode strained by up to 5%. The film is reconstructed at both faces, which can move a barrier by several tenths of an eV. It has doubts on spin. ", "HSE06's edges on r²SCAN+rVV10's line-up": 5.51}, {"member": "O-ended RuO₂(100)", "note": "Its cell has 79 Å², with an electrode strained by up to 4%. The film is reconstructed at both faces, which can move a barrier by several tenths of an eV. It has doubts on spin. ", "HSE06's edges on r²SCAN+rVV10's line-up": 5.58}, {"member": "RuAl(110)", "note": "Its cell has 79 Å², with an electrode strained by up to 3%. The film is reconstructed at the face that the polarisation points towards, which can move a barrier by several tenths of an eV. It has doubts on a distorted electrode.", "HSE06's edges on r²SCAN+rVV10's line-up": 1.95}, {"member": "Si-ended CoSi₂(001)", "note": "Its cell has 26 Å², with an electrode strained by up to 5%. It has doubts on a distorted electrode and the k-mesh.", "HSE06's edges on r²SCAN+rVV10's line-up": 1.59}, {"member": "Ta-ended TaN(111)", "note": "Its cell has 79 Å², with an electrode strained by up to 3%. The film is reconstructed at the face that the polarisation points towards, which can move a barrier by several tenths of an eV. It has doubts on a distorted electrode.", "HSE06's edges on r²SCAN+rVV10's line-up": 1.12}, {"member": "Ti-ended TiN(111)", "note": "Its cell has 79 Å², with an electrode strained by up to 1%. The film is reconstructed at the face that the polarisation points towards, which can move a barrier by several tenths of an eV. It has doubts on spin, carriers that may spill into the film in r²SCAN+rVV10 and a barrier that electrons in the film probably pin.", "HSE06's edges on r²SCAN+rVV10's line-up": 0.71}, {"member": "W(110)", "note": "Its cell has 79 Å², with an electrode strained by up to 2%.", "HSE06's edges on r²SCAN+rVV10's line-up": 1.84}]}, {"quantity": "the electron barrier at the top electrode, with the polarisation pointing towards it, in eV", "methods_and_checks": ["Each is a shorted, periodic stack at 0 K, relaxed in r²SCAN+rVV10 in VASP from one domain, with interfaces that the learned potential PET-MAD proposed. The other methods are single points on that structure. The electrodes are strained onto the film, by amounts and in cells that can differ between members. An alloy is one ordered arrangement. A stack with an electrode of pure Fe, Co or Ni has collinear spin, and any other has no spin, even if it's magnetic. A barrier is the distance from the Fermi level to the film's band edge, extrapolated to its outermost cations along the straight line of the electrostatic potential at its middle's atoms, whose slope is the field. In a polar (001) fluorite that line is fitted with a tail from each face, which falls to 31% a plane, so its field is the one that the middle would have without the faces' distortions. These ideal interfaces miss our marks against measured ones, which are rough, oxidised and full of defects. Our 52 barriers with HSE06's edges are a mean of 0.6 eV (28%) off, counting three that we couldn't calculate as wholly wrong, and their changes between electrodes 0.47 eV (94%), with 71% of signs right. In GaN the Fermi level always came out too near the valence band, by up to 1.2 eV. In our own tests, HSE06 in the whole stack differed from its edges alone by a mean of 0.15 eV, and by up to 0.7 (25%). An electrode twice as thick moved two stacks' barriers by up to 0.07 eV (3%), and Quantum ESPRESSO matched VASP's PBEsol barriers to a mean of 0.01 eV (under 1%). Faces of nearly the same energy can have very different barriers, and the search can miss a lower one. Between HfO₂, Hf₀.₅Zr₀.₅O₂ and ZrO₂ on one electrode, beyond the usual shift between those films, 30% of the barriers differed by over 0.25 eV (14% of their mean), and the worst by 2.5 eV, which can reverse the change on switching. So such a difference may come from the face that was found, and not from the film or electrode."], "members": [{"member": "Mo(110)", "note": "Its cell has 79 Å², with an electrode strained by up to 3%. The film is reconstructed at the face that the polarisation points towards, which can move a barrier by several tenths of an eV.", "r²SCAN+rVV10": 1.55, "PBEsol": 1.33, "LDA": 1.28, "RPBE": 1.39, "TASK": 1.89}, {"member": "N-ended TiN(111)", "note": "Its cell has 79 Å², with an electrode strained by up to 1%. The film is reconstructed at the face that the polarisation points towards, which can move a barrier by several tenths of an eV. It has doubts on a distorted electrode and spin.", "r²SCAN+rVV10": 2.26, "PBEsol": 2.01, "LDA": 1.97, "RPBE": 2.07, "TASK": 2.66}, {"member": "O-ended IrO₂(100)", "note": "Its cell has 79 Å², with an electrode strained by up to 5%. The film is reconstructed at both faces, which can move a barrier by several tenths of an eV. It has doubts on spin. ", "r²SCAN+rVV10": 5.09, "PBEsol": 4.5, "LDA": 4.45, "RPBE": 4.61, "TASK": 5.85}, {"member": "O-ended RuO₂(100)", "note": "Its cell has 79 Å², with an electrode strained by up to 4%. The film is reconstructed at both faces, which can move a barrier by several tenths of an eV. It has doubts on spin. ", "r²SCAN+rVV10": 5.16, "PBEsol": 4.57, "LDA": 4.52, "RPBE": 4.69, "TASK": 5.91}, {"member": "RuAl(110)", "note": "Its cell has 79 Å², with an electrode strained by up to 3%. The film is reconstructed at the face that the polarisation points towards, which can move a barrier by several tenths of an eV. It has doubts on a distorted electrode.", "r²SCAN+rVV10": 1.53, "PBEsol": 1.33, "LDA": 1.28, "RPBE": 1.38, "TASK": 1.84}, {"member": "Si-ended CoSi₂(001)", "note": "Its cell has 26 Å², with an electrode strained by up to 5%. It has doubts on a distorted electrode and the k-mesh.", "r²SCAN+rVV10": 1.16, "PBEsol": 0.96, "LDA": 0.89, "RPBE": 1.02, "TASK": 1.47}, {"member": "Ta-ended TaN(111)", "note": "Its cell has 79 Å², with an electrode strained by up to 3%. The film is reconstructed at the face that the polarisation points towards, which can move a barrier by several tenths of an eV. It has doubts on a distorted electrode.", "r²SCAN+rVV10": 0.7, "PBEsol": 0.63, "LDA": 0.61, "RPBE": 0.63, "TASK": 0.83}, {"member": "Ti-ended TiN(111)", "note": "Its cell has 79 Å², with an electrode strained by up to 1%. The film is reconstructed at the face that the polarisation points towards, which can move a barrier by several tenths of an eV. It has doubts on spin, carriers that may spill into the film in r²SCAN+rVV10 and a barrier that electrons in the film probably pin.", "r²SCAN+rVV10": 0.29, "PBEsol": 0.26, "LDA": 0.27, "RPBE": 0.27, "TASK": 0.37}, {"member": "W(110)", "note": "Its cell has 79 Å², with an electrode strained by up to 2%.", "r²SCAN+rVV10": 1.42, "PBEsol": 1.2, "LDA": 1.17, "RPBE": 1.26, "TASK": 1.75}], "agreement": {"margin": 0.05, "all methods": {"on_each_member's_sign": {"agree": 9, "disagree": 0}, "on_each_pair's_order": {"agree": 35, "disagree": 0, "too_close_to_tell": 1}}, "PBEsol against r²SCAN+rVV10": {"on_each_member's_sign": {"agree": 9, "disagree": 0}, "on_each_pair's_order": {"agree": 35, "disagree": 0, "too_close_to_tell": 1}, "mean_difference": -0.263, "mean_absolute_difference_as_percent_of_the_mean_size": 12.4, "mean_absolute_difference_in_changes_between_members_as_percent_of_their_mean_size": 11.2}, "LDA against r²SCAN+rVV10": {"on_each_member's_sign": {"agree": 9, "disagree": 0}, "on_each_pair's_order": {"agree": 35, "disagree": 0, "too_close_to_tell": 1}, "mean_difference": -0.302, "mean_absolute_difference_as_percent_of_the_mean_size": 14.2, "mean_absolute_difference_in_changes_between_members_as_percent_of_their_mean_size": 12.1}, "RPBE against r²SCAN+rVV10": {"on_each_member's_sign": {"agree": 9, "disagree": 0}, "on_each_pair's_order": {"agree": 35, "disagree": 0, "too_close_to_tell": 1}, "mean_difference": -0.204, "mean_absolute_difference_as_percent_of_the_mean_size": 9.6, "mean_absolute_difference_in_changes_between_members_as_percent_of_their_mean_size": 9.0}, "TASK against r²SCAN+rVV10": {"on_each_member's_sign": {"agree": 9, "disagree": 0}, "on_each_pair's_order": {"agree": 35, "disagree": 0, "too_close_to_tell": 1}, "mean_difference": 0.379, "mean_absolute_difference_as_percent_of_the_mean_size": 17.8, "mean_absolute_difference_in_changes_between_members_as_percent_of_their_mean_size": 13.7}}}, {"quantity": "the electron barrier at the top electrode, with the polarisation pointing away from it, with HSE06's band edges, in eV", "methods_and_checks": ["Each is a shorted, periodic stack at 0 K, relaxed in r²SCAN+rVV10 in VASP from one domain, with interfaces that the learned potential PET-MAD proposed. The other methods are single points on that structure. The electrodes are strained onto the film, by amounts and in cells that can differ between members. An alloy is one ordered arrangement. A stack with an electrode of pure Fe, Co or Ni has collinear spin, and any other has no spin, even if it's magnetic. A barrier is the distance from the Fermi level to the film's band edge, extrapolated to its outermost cations along the straight line of the electrostatic potential at its middle's atoms, whose slope is the field. In a polar (001) fluorite that line is fitted with a tail from each face, which falls to 31% a plane, so its field is the one that the middle would have without the faces' distortions. The values with HSE06's edges are r²SCAN+rVV10's, moved by HSE06's shift of the edge in the film's bulk, so for one bulk their changes are r²SCAN+rVV10's own. These ideal interfaces miss our marks against measured ones, which are rough, oxidised and full of defects. Our 52 barriers with HSE06's edges are a mean of 0.6 eV (28%) off, counting three that we couldn't calculate as wholly wrong, and their changes between electrodes 0.47 eV (94%), with 71% of signs right. In GaN the Fermi level always came out too near the valence band, by up to 1.2 eV. In our own tests, HSE06 in the whole stack differed from its edges alone by a mean of 0.15 eV, and by up to 0.7 (25%). An electrode twice as thick moved two stacks' barriers by up to 0.07 eV (3%), and Quantum ESPRESSO matched VASP's PBEsol barriers to a mean of 0.01 eV (under 1%). Faces of nearly the same energy can have very different barriers, and the search can miss a lower one. Between HfO₂, Hf₀.₅Zr₀.₅O₂ and ZrO₂ on one electrode, beyond the usual shift between those films, 30% of the barriers differed by over 0.25 eV (14% of their mean), and the worst by 2.5 eV, which can reverse the change on switching. So such a difference may come from the face that was found, and not from the film or electrode."], "members": [{"member": "Mo(110)", "note": "Its cell has 79 Å², with an electrode strained by up to 3%. The film is reconstructed at the face that the polarisation points towards, which can move a barrier by several tenths of an eV.", "HSE06's edges on r²SCAN+rVV10's line-up": 2.32}, {"member": "N-ended TiN(111)", "note": "Its cell has 79 Å², with an electrode strained by up to 1%. The film is reconstructed at the face that the polarisation points towards, which can move a barrier by several tenths of an eV. It has doubts on a distorted electrode and spin.", "HSE06's edges on r²SCAN+rVV10's line-up": 4.22}, {"member": "O-ended IrO₂(100)", "note": "Its cell has 79 Å², with an electrode strained by up to 5%. The film is reconstructed at both faces, which can move a barrier by several tenths of an eV. It has doubts on spin. ", "HSE06's edges on r²SCAN+rVV10's line-up": 4.3}, {"member": "O-ended RuO₂(100)", "note": "Its cell has 79 Å², with an electrode strained by up to 4%. The film is reconstructed at both faces, which can move a barrier by several tenths of an eV. It has doubts on spin. ", "HSE06's edges on r²SCAN+rVV10's line-up": 4.36}, {"member": "RuAl(110)", "note": "Its cell has 79 Å², with an electrode strained by up to 3%. The film is reconstructed at the face that the polarisation points towards, which can move a barrier by several tenths of an eV. It has doubts on a distorted electrode.", "HSE06's edges on r²SCAN+rVV10's line-up": 2.11}, {"member": "Si-ended CoSi₂(001)", "note": "Its cell has 26 Å², with an electrode strained by up to 5%. It has doubts on a distorted electrode and the k-mesh.", "HSE06's edges on r²SCAN+rVV10's line-up": 1.83}, {"member": "Ta-ended TaN(111)", "note": "Its cell has 79 Å², with an electrode strained by up to 3%. The film is reconstructed at the face that the polarisation points towards, which can move a barrier by several tenths of an eV. It has doubts on a distorted electrode.", "HSE06's edges on r²SCAN+rVV10's line-up": 1.31}, {"member": "Ti-ended TiN(111)", "note": "Its cell has 79 Å², with an electrode strained by up to 1%. The film is reconstructed at the face that the polarisation points towards, which can move a barrier by several tenths of an eV. It has doubts on spin, carriers that may spill into the film in r²SCAN+rVV10 and a barrier that electrons in the film probably pin.", "HSE06's edges on r²SCAN+rVV10's line-up": 1.93}, {"member": "W(110)", "note": "Its cell has 79 Å², with an electrode strained by up to 2%.", "HSE06's edges on r²SCAN+rVV10's line-up": 2.47}]}, {"quantity": "the electron barrier at the top electrode, with the polarisation pointing away from it, in eV", "methods_and_checks": ["Each is a shorted, periodic stack at 0 K, relaxed in r²SCAN+rVV10 in VASP from one domain, with interfaces that the learned potential PET-MAD proposed. The other methods are single points on that structure. The electrodes are strained onto the film, by amounts and in cells that can differ between members. An alloy is one ordered arrangement. A stack with an electrode of pure Fe, Co or Ni has collinear spin, and any other has no spin, even if it's magnetic. A barrier is the distance from the Fermi level to the film's band edge, extrapolated to its outermost cations along the straight line of the electrostatic potential at its middle's atoms, whose slope is the field. In a polar (001) fluorite that line is fitted with a tail from each face, which falls to 31% a plane, so its field is the one that the middle would have without the faces' distortions. These ideal interfaces miss our marks against measured ones, which are rough, oxidised and full of defects. Our 52 barriers with HSE06's edges are a mean of 0.6 eV (28%) off, counting three that we couldn't calculate as wholly wrong, and their changes between electrodes 0.47 eV (94%), with 71% of signs right. In GaN the Fermi level always came out too near the valence band, by up to 1.2 eV. In our own tests, HSE06 in the whole stack differed from its edges alone by a mean of 0.15 eV, and by up to 0.7 (25%). An electrode twice as thick moved two stacks' barriers by up to 0.07 eV (3%), and Quantum ESPRESSO matched VASP's PBEsol barriers to a mean of 0.01 eV (under 1%). Faces of nearly the same energy can have very different barriers, and the search can miss a lower one. Between HfO₂, Hf₀.₅Zr₀.₅O₂ and ZrO₂ on one electrode, beyond the usual shift between those films, 30% of the barriers differed by over 0.25 eV (14% of their mean), and the worst by 2.5 eV, which can reverse the change on switching. So such a difference may come from the face that was found, and not from the film or electrode."], "members": [{"member": "Mo(110)", "note": "Its cell has 79 Å², with an electrode strained by up to 3%. The film is reconstructed at the face that the polarisation points towards, which can move a barrier by several tenths of an eV.", "r²SCAN+rVV10": 1.9, "PBEsol": 1.57, "LDA": 1.53, "RPBE": 1.66, "TASK": 2.31}, {"member": "N-ended TiN(111)", "note": "Its cell has 79 Å², with an electrode strained by up to 1%. The film is reconstructed at the face that the polarisation points towards, which can move a barrier by several tenths of an eV. It has doubts on a distorted electrode and spin.", "r²SCAN+rVV10": 3.8, "PBEsol": 3.37, "LDA": 3.34, "RPBE": 3.45, "TASK": 4.32}, {"member": "O-ended IrO₂(100)", "note": "Its cell has 79 Å², with an electrode strained by up to 5%. The film is reconstructed at both faces, which can move a barrier by several tenths of an eV. It has doubts on spin. ", "r²SCAN+rVV10": 3.88, "PBEsol": 3.34, "LDA": 3.31, "RPBE": 3.46, "TASK": 4.5}, {"member": "O-ended RuO₂(100)", "note": "Its cell has 79 Å², with an electrode strained by up to 4%. The film is reconstructed at both faces, which can move a barrier by several tenths of an eV. It has doubts on spin. ", "r²SCAN+rVV10": 3.94, "PBEsol": 3.41, "LDA": 3.37, "RPBE": 3.52, "TASK": 4.52}, {"member": "RuAl(110)", "note": "Its cell has 79 Å², with an electrode strained by up to 3%. The film is reconstructed at the face that the polarisation points towards, which can move a barrier by several tenths of an eV. It has doubts on a distorted electrode.", "r²SCAN+rVV10": 1.69, "PBEsol": 1.43, "LDA": 1.38, "RPBE": 1.5, "TASK": 2.09}, {"member": "Si-ended CoSi₂(001)", "note": "Its cell has 26 Å², with an electrode strained by up to 5%. It has doubts on a distorted electrode and the k-mesh.", "r²SCAN+rVV10": 1.41, "PBEsol": 1.19, "LDA": 1.14, "RPBE": 1.26, "TASK": 1.73}, {"member": "Ta-ended TaN(111)", "note": "Its cell has 79 Å², with an electrode strained by up to 3%. The film is reconstructed at the face that the polarisation points towards, which can move a barrier by several tenths of an eV. It has doubts on a distorted electrode.", "r²SCAN+rVV10": 0.88, "PBEsol": 0.71, "LDA": 0.69, "RPBE": 0.74, "TASK": 1.14}, {"member": "Ti-ended TiN(111)", "note": "Its cell has 79 Å², with an electrode strained by up to 1%. The film is reconstructed at the face that the polarisation points towards, which can move a barrier by several tenths of an eV. It has doubts on spin, carriers that may spill into the film in r²SCAN+rVV10 and a barrier that electrons in the film probably pin.", "r²SCAN+rVV10": 1.51, "PBEsol": 1.31, "LDA": 1.3, "RPBE": 1.36, "TASK": 1.82}, {"member": "W(110)", "note": "Its cell has 79 Å², with an electrode strained by up to 2%.", "r²SCAN+rVV10": 2.05, "PBEsol": 1.73, "LDA": 1.69, "RPBE": 1.79, "TASK": 2.47}], "agreement": {"margin": 0.05, "all methods": {"on_each_member's_sign": {"agree": 9, "disagree": 0}, "on_each_pair's_order": {"agree": 33, "disagree": 0, "too_close_to_tell": 3}}, "PBEsol against r²SCAN+rVV10": {"on_each_member's_sign": {"agree": 9, "disagree": 0}, "on_each_pair's_order": {"agree": 34, "disagree": 0, "too_close_to_tell": 2}, "mean_difference": -0.333, "mean_absolute_difference_as_percent_of_the_mean_size": 14.2, "mean_absolute_difference_in_changes_between_members_as_percent_of_their_mean_size": 12.0}, "LDA against r²SCAN+rVV10": {"on_each_member's_sign": {"agree": 9, "disagree": 0}, "on_each_pair's_order": {"agree": 34, "disagree": 0, "too_close_to_tell": 2}, "mean_difference": -0.368, "mean_absolute_difference_as_percent_of_the_mean_size": 15.7, "mean_absolute_difference_in_changes_between_members_as_percent_of_their_mean_size": 12.4}, "RPBE against r²SCAN+rVV10": {"on_each_member's_sign": {"agree": 9, "disagree": 0}, "on_each_pair's_order": {"agree": 35, "disagree": 0, "too_close_to_tell": 1}, "mean_difference": -0.258, "mean_absolute_difference_as_percent_of_the_mean_size": 11.0, "mean_absolute_difference_in_changes_between_members_as_percent_of_their_mean_size": 9.8}, "TASK against r²SCAN+rVV10": {"on_each_member's_sign": {"agree": 9, "disagree": 0}, "on_each_pair's_order": {"agree": 35, "disagree": 0, "too_close_to_tell": 1}, "mean_difference": 0.427, "mean_absolute_difference_as_percent_of_the_mean_size": 18.2, "mean_absolute_difference_in_changes_between_members_as_percent_of_their_mean_size": 10.9}}}, {"quantity": "the upward polarisation in the film's middle, as a share of the bulk's at the same strain, after relaxing from the upward state", "methods_and_checks": ["Each is a shorted, periodic stack at 0 K, relaxed in r²SCAN+rVV10 in VASP from one domain, with interfaces that the learned potential PET-MAD proposed. The other methods are single points on that structure. The electrodes are strained onto the film, by amounts and in cells that can differ between members. An alloy is one ordered arrangement. A stack with an electrode of pure Fe, Co or Ni has collinear spin, and any other has no spin, even if it's magnetic. The barriers' changes on switching also miss our mark. Eight are a mean of 0.7 eV (130%) from measured ones, which is worse than guessing no change. SrRuO₃'s screening length on BaTiO₃ is 2.1 and 3.4 times two measured ones. An electrode twice as thick moved two stacks' changes by 0.05 eV (14 and 10%). Faces of nearly the same energy can have very different barriers, and the search can miss a lower one. Between HfO₂, Hf₀.₅Zr₀.₅O₂ and ZrO₂ on one electrode, beyond the usual shift between those films, 30% of the barriers differed by over 0.25 eV (14% of their mean), and the worst by 2.5 eV, which can reverse the change on switching. So such a difference may come from the face that was found, and not from the film or electrode."], "members": [{"member": "Mo(110)", "note": "Its cell has 79 Å², with an electrode strained by up to 3%. The film is reconstructed at the face that the polarisation points towards, which can move a barrier by several tenths of an eV.", "r²SCAN+rVV10": 0.99}, {"member": "N-ended TiN(111)", "note": "Its cell has 79 Å², with an electrode strained by up to 1%. The film is reconstructed at the face that the polarisation points towards, which can move a barrier by several tenths of an eV. It has doubts on a distorted electrode and spin.", "r²SCAN+rVV10": 1.02}, {"member": "O-ended IrO₂(100)", "note": "Its cell has 79 Å², with an electrode strained by up to 5%. The film is reconstructed at both faces, which can move a barrier by several tenths of an eV. It has doubts on spin. ", "r²SCAN+rVV10": 1.21}, {"member": "O-ended RuO₂(100)", "note": "Its cell has 79 Å², with an electrode strained by up to 4%. The film is reconstructed at both faces, which can move a barrier by several tenths of an eV. It has doubts on spin. ", "r²SCAN+rVV10": 1.24}, {"member": "RuAl(110)", "note": "Its cell has 79 Å², with an electrode strained by up to 3%. The film is reconstructed at the face that the polarisation points towards, which can move a barrier by several tenths of an eV. It has doubts on a distorted electrode.", "r²SCAN+rVV10": 0.98}, {"member": "Si-ended CoSi₂(001)", "note": "Its cell has 26 Å², with an electrode strained by up to 5%. It has doubts on a distorted electrode and the k-mesh.", "r²SCAN+rVV10": 0.95}, {"member": "Ta-ended TaN(111)", "note": "Its cell has 79 Å², with an electrode strained by up to 3%. The film is reconstructed at the face that the polarisation points towards, which can move a barrier by several tenths of an eV. It has doubts on a distorted electrode.", "r²SCAN+rVV10": 0.92}, {"member": "Ti-ended TiN(111)", "note": "Its cell has 79 Å², with an electrode strained by up to 1%. The film is reconstructed at the face that the polarisation points towards, which can move a barrier by several tenths of an eV. It has doubts on spin, carriers that may spill into the film in r²SCAN+rVV10 and a barrier that electrons in the film probably pin.", "r²SCAN+rVV10": 0.89}, {"member": "W(110)", "note": "Its cell has 79 Å², with an electrode strained by up to 2%.", "r²SCAN+rVV10": 0.97}]}, {"quantity": "the downward polarisation in the film's middle, as a share of the bulk's at the same strain, after relaxing from the downward state", "methods_and_checks": ["Each is a shorted, periodic stack at 0 K, relaxed in r²SCAN+rVV10 in VASP from one domain, with interfaces that the learned potential PET-MAD proposed. The other methods are single points on that structure. The electrodes are strained onto the film, by amounts and in cells that can differ between members. An alloy is one ordered arrangement. A stack with an electrode of pure Fe, Co or Ni has collinear spin, and any other has no spin, even if it's magnetic. The barriers' changes on switching also miss our mark. Eight are a mean of 0.7 eV (130%) from measured ones, which is worse than guessing no change. SrRuO₃'s screening length on BaTiO₃ is 2.1 and 3.4 times two measured ones. An electrode twice as thick moved two stacks' changes by 0.05 eV (14 and 10%). Faces of nearly the same energy can have very different barriers, and the search can miss a lower one. Between HfO₂, Hf₀.₅Zr₀.₅O₂ and ZrO₂ on one electrode, beyond the usual shift between those films, 30% of the barriers differed by over 0.25 eV (14% of their mean), and the worst by 2.5 eV, which can reverse the change on switching. So such a difference may come from the face that was found, and not from the film or electrode."], "members": [{"member": "Mo(110)", "note": "Its cell has 79 Å², with an electrode strained by up to 3%. The film is reconstructed at the face that the polarisation points towards, which can move a barrier by several tenths of an eV.", "r²SCAN+rVV10": 0.92}, {"member": "N-ended TiN(111)", "note": "Its cell has 79 Å², with an electrode strained by up to 1%. The film is reconstructed at the face that the polarisation points towards, which can move a barrier by several tenths of an eV. It has doubts on a distorted electrode and spin.", "r²SCAN+rVV10": 1.08}, {"member": "O-ended IrO₂(100)", "note": "Its cell has 79 Å², with an electrode strained by up to 5%. The film is reconstructed at both faces, which can move a barrier by several tenths of an eV. It has doubts on spin. ", "r²SCAN+rVV10": 0.54}, {"member": "O-ended RuO₂(100)", "note": "Its cell has 79 Å², with an electrode strained by up to 4%. The film is reconstructed at both faces, which can move a barrier by several tenths of an eV. It has doubts on spin. ", "r²SCAN+rVV10": 0.61}, {"member": "RuAl(110)", "note": "Its cell has 79 Å², with an electrode strained by up to 3%. The film is reconstructed at the face that the polarisation points towards, which can move a barrier by several tenths of an eV. It has doubts on a distorted electrode.", "r²SCAN+rVV10": 1.0}, {"member": "Si-ended CoSi₂(001)", "note": "Its cell has 26 Å², with an electrode strained by up to 5%. It has doubts on a distorted electrode and the k-mesh.", "r²SCAN+rVV10": 1.02}, {"member": "Ta-ended TaN(111)", "note": "Its cell has 79 Å², with an electrode strained by up to 3%. The film is reconstructed at the face that the polarisation points towards, which can move a barrier by several tenths of an eV. It has doubts on a distorted electrode.", "r²SCAN+rVV10": 1.14}, {"member": "Ti-ended TiN(111)", "note": "Its cell has 79 Å², with an electrode strained by up to 1%. The film is reconstructed at the face that the polarisation points towards, which can move a barrier by several tenths of an eV. It has doubts on spin, carriers that may spill into the film in r²SCAN+rVV10 and a barrier that electrons in the film probably pin.", "r²SCAN+rVV10": 0.8}, {"member": "W(110)", "note": "Its cell has 79 Å², with an electrode strained by up to 2%.", "r²SCAN+rVV10": 0.99}]}, {"quantity": "the top electrode's electron barrier with the polarisation pointing away from it, less that with it pointing towards it, in eV", "methods_and_checks": ["Each is a shorted, periodic stack at 0 K, relaxed in r²SCAN+rVV10 in VASP from one domain, with interfaces that the learned potential PET-MAD proposed. The other methods are single points on that structure. The electrodes are strained onto the film, by amounts and in cells that can differ between members. An alloy is one ordered arrangement. A stack with an electrode of pure Fe, Co or Ni has collinear spin, and any other has no spin, even if it's magnetic. A barrier is the distance from the Fermi level to the film's band edge, extrapolated to its outermost cations along the straight line of the electrostatic potential at its middle's atoms, whose slope is the field. In a polar (001) fluorite that line is fitted with a tail from each face, which falls to 31% a plane, so its field is the one that the middle would have without the faces' distortions. A cubic electrode on a perovskite starts from one registry in both polarities, and otherwise each polarity has its own lowest interfaces. A change in their bonding can outweigh the imperfect screening, and reverse the sign. The barriers' changes on switching also miss our mark. Eight are a mean of 0.7 eV (130%) from measured ones, which is worse than guessing no change. SrRuO₃'s screening length on BaTiO₃ is 2.1 and 3.4 times two measured ones. An electrode twice as thick moved two stacks' changes by 0.05 eV (14 and 10%). Faces of nearly the same energy can have very different barriers, and the search can miss a lower one. Between HfO₂, Hf₀.₅Zr₀.₅O₂ and ZrO₂ on one electrode, beyond the usual shift between those films, 30% of the barriers differed by over 0.25 eV (14% of their mean), and the worst by 2.5 eV, which can reverse the change on switching. So such a difference may come from the face that was found, and not from the film or electrode."]}, {"quantity": "the top electrode's effective screening length, in Å", "methods_and_checks": ["Each is a shorted, periodic stack at 0 K, relaxed in r²SCAN+rVV10 in VASP from one domain, with interfaces that the learned potential PET-MAD proposed. The other methods are single points on that structure. The electrodes are strained onto the film, by amounts and in cells that can differ between members. An alloy is one ordered arrangement. A stack with an electrode of pure Fe, Co or Ni has collinear spin, and any other has no spin, even if it's magnetic. A barrier is the distance from the Fermi level to the film's band edge, extrapolated to its outermost cations along the straight line of the electrostatic potential at its middle's atoms, whose slope is the field. In a polar (001) fluorite that line is fitted with a tail from each face, which falls to 31% a plane, so its field is the one that the middle would have without the faces' distortions. The effective screening length is ε₀ times the barrier's change on switching, over the displacement field's. A cubic electrode on a perovskite starts from one registry in both polarities, and otherwise each polarity has its own lowest interfaces. A change in their bonding can outweigh the imperfect screening, and reverse the sign. The barriers' changes on switching also miss our mark. Eight are a mean of 0.7 eV (130%) from measured ones, which is worse than guessing no change. SrRuO₃'s screening length on BaTiO₃ is 2.1 and 3.4 times two measured ones. An electrode twice as thick moved two stacks' changes by 0.05 eV (14 and 10%). Faces of nearly the same energy can have very different barriers, and the search can miss a lower one. Between HfO₂, Hf₀.₅Zr₀.₅O₂ and ZrO₂ on one electrode, beyond the usual shift between those films, 30% of the barriers differed by over 0.25 eV (14% of their mean), and the worst by 2.5 eV, which can reverse the change on switching. So such a difference may come from the face that was found, and not from the film or electrode."]}, {"quantity": "the built-in voltage, as the top's electron barrier less the bottom's at no displacement field, in V", "methods_and_checks": ["Each is a shorted, periodic stack at 0 K, relaxed in r²SCAN+rVV10 in VASP from one domain, with interfaces that the learned potential PET-MAD proposed. The other methods are single points on that structure. The electrodes are strained onto the film, by amounts and in cells that can differ between members. An alloy is one ordered arrangement. A stack with an electrode of pure Fe, Co or Ni has collinear spin, and any other has no spin, even if it's magnetic. A barrier is the distance from the Fermi level to the film's band edge, extrapolated to its outermost cations along the straight line of the electrostatic potential at its middle's atoms, whose slope is the field. In a polar (001) fluorite that line is fitted with a tail from each face, which falls to 31% a plane, so its field is the one that the middle would have without the faces' distortions. The four built-in voltages that we checked against measurements were a mean of 1.3 V (about 190%) off, and two had the wrong sign. Faces of nearly the same energy can have very different barriers, and the search can miss a lower one. Between HfO₂, Hf₀.₅Zr₀.₅O₂ and ZrO₂ on one electrode, beyond the usual shift between those films, 30% of the barriers differed by over 0.25 eV (14% of their mean), and the worst by 2.5 eV, which can reverse the change on switching. So such a difference may come from the face that was found, and not from the film or electrode."], "members": [{"member": "Mo(110)", "note": "Its cell has 79 Å², with an electrode strained by up to 3%. The film is reconstructed at the face that the polarisation points towards, which can move a barrier by several tenths of an eV.", "r²SCAN+rVV10": 0.22, "PBEsol": 0.18, "LDA": 0.19, "RPBE": 0.19, "TASK": 0.29}, {"member": "N-ended TiN(111)", "note": "Its cell has 79 Å², with an electrode strained by up to 1%. The film is reconstructed at the face that the polarisation points towards, which can move a barrier by several tenths of an eV. It has doubts on a distorted electrode and spin.", "r²SCAN+rVV10": -0.21, "PBEsol": -0.19, "LDA": -0.19, "RPBE": -0.18, "TASK": -0.21}, {"member": "O-ended IrO₂(100)", "note": "Its cell has 79 Å², with an electrode strained by up to 5%. The film is reconstructed at both faces, which can move a barrier by several tenths of an eV. It has doubts on spin. ", "r²SCAN+rVV10": 1.86, "PBEsol": 1.73, "LDA": 1.73, "RPBE": 1.74, "TASK": 2.02}, {"member": "O-ended RuO₂(100)", "note": "Its cell has 79 Å², with an electrode strained by up to 4%. The film is reconstructed at both faces, which can move a barrier by several tenths of an eV. It has doubts on spin. ", "r²SCAN+rVV10": 1.75, "PBEsol": 1.6, "LDA": 1.61, "RPBE": 1.61, "TASK": 1.9}, {"member": "RuAl(110)", "note": "Its cell has 79 Å², with an electrode strained by up to 3%. The film is reconstructed at the face that the polarisation points towards, which can move a barrier by several tenths of an eV. It has doubts on a distorted electrode.", "r²SCAN+rVV10": -0.08, "PBEsol": -0.06, "LDA": -0.05, "RPBE": -0.07, "TASK": -0.07}, {"member": "Si-ended CoSi₂(001)", "note": "Its cell has 26 Å², with an electrode strained by up to 5%. It has doubts on a distorted electrode and the k-mesh.", "r²SCAN+rVV10": -0.2, "PBEsol": -0.16, "LDA": -0.17, "RPBE": -0.18, "TASK": -0.23}, {"member": "Ta-ended TaN(111)", "note": "Its cell has 79 Å², with an electrode strained by up to 3%. The film is reconstructed at the face that the polarisation points towards, which can move a barrier by several tenths of an eV. It has doubts on a distorted electrode.", "r²SCAN+rVV10": -0.58, "PBEsol": -0.47, "LDA": -0.45, "RPBE": -0.53, "TASK": -0.7}, {"member": "Ti-ended TiN(111)", "note": "Its cell has 79 Å², with an electrode strained by up to 1%. The film is reconstructed at the face that the polarisation points towards, which can move a barrier by several tenths of an eV. It has doubts on spin, carriers that may spill into the film in r²SCAN+rVV10 and a barrier that electrons in the film probably pin.", "r²SCAN+rVV10": 0.35, "PBEsol": 0.35, "LDA": 0.37, "RPBE": 0.35, "TASK": 0.38}, {"member": "W(110)", "note": "Its cell has 79 Å², with an electrode strained by up to 2%.", "r²SCAN+rVV10": -0.03, "PBEsol": -0.04, "LDA": -0.02, "RPBE": -0.05, "TASK": 0.01}], "agreement": {"margin": 0.05, "all methods": {"on_each_member's_sign": {"agree": 7, "disagree": 0, "too_close_to_tell": 2}, "on_each_pair's_order": {"agree": 34, "disagree": 0, "too_close_to_tell": 2}}, "PBEsol against r²SCAN+rVV10": {"on_each_member's_sign": {"agree": 8, "disagree": 0, "too_close_to_tell": 1}, "on_each_pair's_order": {"agree": 34, "disagree": 0, "too_close_to_tell": 2}, "mean_difference": -0.0156, "mean_absolute_difference_as_percent_of_the_mean_size": 9.8, "mean_absolute_difference_in_changes_between_members_as_percent_of_their_mean_size": 10.0}, "LDA against r²SCAN+rVV10": {"on_each_member's_sign": {"agree": 7, "disagree": 0, "too_close_to_tell": 2}, "on_each_pair's_order": {"agree": 34, "disagree": 0, "too_close_to_tell": 2}, "mean_difference": -0.00667, "mean_absolute_difference_as_percent_of_the_mean_size": 10.2, "mean_absolute_difference_in_changes_between_members_as_percent_of_their_mean_size": 9.9}, "RPBE against r²SCAN+rVV10": {"on_each_member's_sign": {"agree": 8, "disagree": 0, "too_close_to_tell": 1}, "on_each_pair's_order": {"agree": 34, "disagree": 0, "too_close_to_tell": 2}, "mean_difference": -0.0222, "mean_absolute_difference_as_percent_of_the_mean_size": 8.0, "mean_absolute_difference_in_changes_between_members_as_percent_of_their_mean_size": 7.9}, "TASK against r²SCAN+rVV10": {"on_each_member's_sign": {"agree": 8, "disagree": 0, "too_close_to_tell": 1}, "on_each_pair's_order": {"agree": 34, "disagree": 0, "too_close_to_tell": 2}, "mean_difference": 0.0344, "mean_absolute_difference_as_percent_of_the_mean_size": 11.6, "mean_absolute_difference_in_changes_between_members_as_percent_of_their_mean_size": 10.7}}}, {"quantity": "the energy polarised upwards less downwards, in J/m²", "methods_and_checks": ["Each is a shorted, periodic stack at 0 K, relaxed in r²SCAN+rVV10 in VASP from one domain, with interfaces that the learned potential PET-MAD proposed. The other methods are single points on that structure. The electrodes are strained onto the film, by amounts and in cells that can differ between members. An alloy is one ordered arrangement. A stack with an electrode of pure Fe, Co or Ni has collinear spin, and any other has no spin, even if it's magnetic. These energies have no measured values to be checked against. Faces of nearly the same energy can have very different barriers, and the search can miss a lower one. Between HfO₂, Hf₀.₅Zr₀.₅O₂ and ZrO₂ on one electrode, beyond the usual shift between those films, 30% of the barriers differed by over 0.25 eV (14% of their mean), and the worst by 2.5 eV, which can reverse the change on switching. So such a difference may come from the face that was found, and not from the film or electrode."], "members": [{"member": "Mo(110)", "note": "Its cell has 79 Å², with an electrode strained by up to 3%. The film is reconstructed at the face that the polarisation points towards, which can move a barrier by several tenths of an eV.", "r²SCAN+rVV10": -0.36, "PBEsol": -0.31, "LDA": -0.35, "RPBE": -0.23}, {"member": "N-ended TiN(111)", "note": "Its cell has 79 Å², with an electrode strained by up to 1%. The film is reconstructed at the face that the polarisation points towards, which can move a barrier by several tenths of an eV. It has doubts on a distorted electrode and spin.", "r²SCAN+rVV10": -0.13, "PBEsol": 0.06, "LDA": 0.31, "RPBE": -0.72}, {"member": "O-ended IrO₂(100)", "note": "Its cell has 79 Å², with an electrode strained by up to 5%. The film is reconstructed at both faces, which can move a barrier by several tenths of an eV. It has doubts on spin. ", "r²SCAN+rVV10": -0.92, "PBEsol": -1.05, "LDA": -1.03, "RPBE": -1.02}, {"member": "O-ended RuO₂(100)", "note": "Its cell has 79 Å², with an electrode strained by up to 4%. The film is reconstructed at both faces, which can move a barrier by several tenths of an eV. It has doubts on spin. ", "r²SCAN+rVV10": -0.85, "PBEsol": -0.92, "LDA": -0.92, "RPBE": -0.81}, {"member": "RuAl(110)", "note": "Its cell has 79 Å², with an electrode strained by up to 3%. The film is reconstructed at the face that the polarisation points towards, which can move a barrier by several tenths of an eV. It has doubts on a distorted electrode.", "r²SCAN+rVV10": -0.29, "PBEsol": -0.34, "LDA": -0.34, "RPBE": -0.4}, {"member": "Si-ended CoSi₂(001)", "note": "Its cell has 26 Å², with an electrode strained by up to 5%. It has doubts on a distorted electrode and the k-mesh.", "r²SCAN+rVV10": -0.11, "PBEsol": -0.11, "LDA": -0.08, "RPBE": -0.2}, {"member": "Ta-ended TaN(111)", "note": "Its cell has 79 Å², with an electrode strained by up to 3%. The film is reconstructed at the face that the polarisation points towards, which can move a barrier by several tenths of an eV. It has doubts on a distorted electrode.", "r²SCAN+rVV10": 0.31, "PBEsol": 0.39, "LDA": 0.42, "RPBE": 0.19}, {"member": "Ti-ended TiN(111)", "note": "Its cell has 79 Å², with an electrode strained by up to 1%. The film is reconstructed at the face that the polarisation points towards, which can move a barrier by several tenths of an eV. It has doubts on spin, carriers that may spill into the film in r²SCAN+rVV10 and a barrier that electrons in the film probably pin.", "r²SCAN+rVV10": -0.15, "PBEsol": -0.16, "LDA": -0.14, "RPBE": -0.23}, {"member": "W(110)", "note": "Its cell has 79 Å², with an electrode strained by up to 2%.", "r²SCAN+rVV10": -0.05, "PBEsol": -0.05, "LDA": -0.1, "RPBE": 0.04}], "agreement": {"margin": 0.03, "all methods": {"on_each_member's_sign": {"agree": 7, "disagree": 2}, "on_each_pair's_order": {"agree": 26, "disagree": 6, "too_close_to_tell": 4}}, "PBEsol against r²SCAN+rVV10": {"on_each_member's_sign": {"agree": 8, "disagree": 1}, "on_each_pair's_order": {"agree": 32, "disagree": 1, "too_close_to_tell": 3}, "mean_difference": 0.00667, "mean_absolute_difference_as_percent_of_the_mean_size": 18.3, "mean_absolute_difference_in_changes_between_members_as_percent_of_their_mean_size": 24.3}, "LDA against r²SCAN+rVV10": {"on_each_member's_sign": {"agree": 8, "disagree": 1}, "on_each_pair's_order": {"agree": 31, "disagree": 1, "too_close_to_tell": 4}, "mean_difference": 0.0356, "mean_absolute_difference_as_percent_of_the_mean_size": 27.8, "mean_absolute_difference_in_changes_between_members_as_percent_of_their_mean_size": 37.1}, "RPBE against r²SCAN+rVV10": {"on_each_member's_sign": {"agree": 8, "disagree": 1}, "on_each_pair's_order": {"agree": 28, "disagree": 3, "too_close_to_tell": 5}, "mean_difference": -0.0922, "mean_absolute_difference_as_percent_of_the_mean_size": 42.6, "mean_absolute_difference_in_changes_between_members_as_percent_of_their_mean_size": 48.0}}}, {"quantity": "the energy of the change, with the film polarised upwards, in eV for each atom or OH added, removed or replaced, against the gases' molecules", "methods_and_checks": ["Each is a shorted, periodic stack at 0 K, relaxed in r²SCAN+rVV10 in VASP from one domain, with interfaces that the learned potential PET-MAD proposed. The other methods are single points on that structure. The electrodes are strained onto the film, by amounts and in cells that can differ between members. An alloy is one ordered arrangement. A stack with an electrode of pure Fe, Co or Ni has collinear spin, and any other has no spin, even if it's magnetic. These energies have no measured values to be checked against. Faces of nearly the same energy can have very different barriers, and the search can miss a lower one. Between HfO₂, Hf₀.₅Zr₀.₅O₂ and ZrO₂ on one electrode, beyond the usual shift between those films, 30% of the barriers differed by over 0.25 eV (14% of their mean), and the worst by 2.5 eV, which can reverse the change on switching. So such a difference may come from the face that was found, and not from the film or electrode."], "members": [{"member": "Mo(110)", "note": "Its cell has 79 Å², with an electrode strained by up to 3%. The film is reconstructed at the face that the polarisation points towards, which can move a barrier by several tenths of an eV.", "r²SCAN+rVV10": -4.34, "PBEsol": -4.02, "LDA": -4.52, "RPBE": -3.38}, {"member": "N-ended TiN(111)", "note": "Its cell has 79 Å², with an electrode strained by up to 1%. The film is reconstructed at the face that the polarisation points towards, which can move a barrier by several tenths of an eV. It has doubts on a distorted electrode and spin.", "r²SCAN+rVV10": -2.8, "PBEsol": -2.41, "LDA": -2.51, "RPBE": -2.82}, {"member": "O-ended IrO₂(100)", "note": "Its cell has 79 Å², with an electrode strained by up to 5%. The film is reconstructed at both faces, which can move a barrier by several tenths of an eV. It has doubts on spin. ", "r²SCAN+rVV10": -0.18, "PBEsol": -0.33, "LDA": -0.65, "RPBE": 0.15}, {"member": "O-ended RuO₂(100)", "note": "Its cell has 79 Å², with an electrode strained by up to 4%. The film is reconstructed at both faces, which can move a barrier by several tenths of an eV. It has doubts on spin. ", "r²SCAN+rVV10": -0.13, "PBEsol": -0.25, "LDA": -0.59, "RPBE": 0.27}, {"member": "RuAl(110)", "note": "Its cell has 79 Å², with an electrode strained by up to 3%. The film is reconstructed at the face that the polarisation points towards, which can move a barrier by several tenths of an eV. It has doubts on a distorted electrode.", "r²SCAN+rVV10": -3.87, "PBEsol": -3.58, "LDA": -4.07, "RPBE": -3.06}, {"member": "Si-ended CoSi₂(001)", "note": "Its cell has 26 Å², with an electrode strained by up to 5%. It has doubts on a distorted electrode and the k-mesh.", "r²SCAN+rVV10": -4.56, "PBEsol": -4.26, "LDA": -4.71, "RPBE": -3.75}, {"member": "Ta-ended TaN(111)", "note": "Its cell has 79 Å², with an electrode strained by up to 3%. The film is reconstructed at the face that the polarisation points towards, which can move a barrier by several tenths of an eV. It has doubts on a distorted electrode.", "r²SCAN+rVV10": -4.86, "PBEsol": -4.47, "LDA": -5.01, "RPBE": -3.85}, {"member": "Ti-ended TiN(111)", "note": "Its cell has 79 Å², with an electrode strained by up to 1%. The film is reconstructed at the face that the polarisation points towards, which can move a barrier by several tenths of an eV. It has doubts on spin, carriers that may spill into the film in r²SCAN+rVV10 and a barrier that electrons in the film probably pin.", "r²SCAN+rVV10": -5.39, "PBEsol": -4.95, "LDA": -5.4, "RPBE": -4.48}, {"member": "W(110)", "note": "Its cell has 79 Å², with an electrode strained by up to 2%.", "r²SCAN+rVV10": -4.11, "PBEsol": -3.84, "LDA": -4.35, "RPBE": -3.2}], "agreement": {"margin": 0.05, "all methods": {"on_each_member's_sign": {"agree": 7, "disagree": 2}, "on_each_pair's_order": {"agree": 35, "disagree": 0, "too_close_to_tell": 1}}, "PBEsol against r²SCAN+rVV10": {"on_each_member's_sign": {"agree": 9, "disagree": 0}, "on_each_pair's_order": {"agree": 35, "disagree": 0, "too_close_to_tell": 1}, "mean_difference": 0.237, "mean_absolute_difference_as_percent_of_the_mean_size": 8.8, "mean_absolute_difference_in_changes_between_members_as_percent_of_their_mean_size": 10.6}, "LDA against r²SCAN+rVV10": {"on_each_member's_sign": {"agree": 9, "disagree": 0}, "on_each_pair's_order": {"agree": 35, "disagree": 0, "too_close_to_tell": 1}, "mean_difference": -0.174, "mean_absolute_difference_as_percent_of_the_mean_size": 7.1, "mean_absolute_difference_in_changes_between_members_as_percent_of_their_mean_size": 11.8}, "RPBE against r²SCAN+rVV10": {"on_each_member's_sign": {"agree": 7, "disagree": 2}, "on_each_pair's_order": {"agree": 35, "disagree": 0, "too_close_to_tell": 1}, "mean_difference": 0.68, "mean_absolute_difference_as_percent_of_the_mean_size": 20.4, "mean_absolute_difference_in_changes_between_members_as_percent_of_their_mean_size": 18.2}}}, {"quantity": "the energy of the change, with the film polarised downwards, in eV for each atom or OH added, removed or replaced, against the gases' molecules", "methods_and_checks": ["Each is a shorted, periodic stack at 0 K, relaxed in r²SCAN+rVV10 in VASP from one domain, with interfaces that the learned potential PET-MAD proposed. The other methods are single points on that structure. The electrodes are strained onto the film, by amounts and in cells that can differ between members. An alloy is one ordered arrangement. A stack with an electrode of pure Fe, Co or Ni has collinear spin, and any other has no spin, even if it's magnetic. These energies have no measured values to be checked against. Faces of nearly the same energy can have very different barriers, and the search can miss a lower one. Between HfO₂, Hf₀.₅Zr₀.₅O₂ and ZrO₂ on one electrode, beyond the usual shift between those films, 30% of the barriers differed by over 0.25 eV (14% of their mean), and the worst by 2.5 eV, which can reverse the change on switching. So such a difference may come from the face that was found, and not from the film or electrode."], "members": [{"member": "Mo(110)", "note": "Its cell has 79 Å², with an electrode strained by up to 3%. The film is reconstructed at the face that the polarisation points towards, which can move a barrier by several tenths of an eV.", "r²SCAN+rVV10": -4.04, "PBEsol": -3.76, "LDA": -4.23, "RPBE": -3.2}, {"member": "N-ended TiN(111)", "note": "Its cell has 79 Å², with an electrode strained by up to 1%. The film is reconstructed at the face that the polarisation points towards, which can move a barrier by several tenths of an eV. It has doubts on a distorted electrode and spin.", "r²SCAN+rVV10": -2.69, "PBEsol": -2.46, "LDA": -2.77, "RPBE": -2.23}, {"member": "O-ended IrO₂(100)", "note": "Its cell has 79 Å², with an electrode strained by up to 5%. The film is reconstructed at both faces, which can move a barrier by several tenths of an eV. It has doubts on spin. ", "r²SCAN+rVV10": 0.58, "PBEsol": 0.53, "LDA": 0.19, "RPBE": 0.99}, {"member": "O-ended RuO₂(100)", "note": "Its cell has 79 Å², with an electrode strained by up to 4%. The film is reconstructed at both faces, which can move a barrier by several tenths of an eV. It has doubts on spin. ", "r²SCAN+rVV10": 0.57, "PBEsol": 0.51, "LDA": 0.17, "RPBE": 0.94}, {"member": "RuAl(110)", "note": "Its cell has 79 Å², with an electrode strained by up to 3%. The film is reconstructed at the face that the polarisation points towards, which can move a barrier by several tenths of an eV. It has doubts on a distorted electrode.", "r²SCAN+rVV10": -3.63, "PBEsol": -3.3, "LDA": -3.79, "RPBE": -2.72}, {"member": "Si-ended CoSi₂(001)", "note": "Its cell has 26 Å², with an electrode strained by up to 5%. It has doubts on a distorted electrode and the k-mesh.", "r²SCAN+rVV10": -4.47, "PBEsol": -4.16, "LDA": -4.64, "RPBE": -3.58}, {"member": "Ta-ended TaN(111)", "note": "Its cell has 79 Å², with an electrode strained by up to 3%. The film is reconstructed at the face that the polarisation points towards, which can move a barrier by several tenths of an eV. It has doubts on a distorted electrode.", "r²SCAN+rVV10": -5.11, "PBEsol": -4.79, "LDA": -5.35, "RPBE": -4.01}, {"member": "Ti-ended TiN(111)", "note": "Its cell has 79 Å², with an electrode strained by up to 1%. The film is reconstructed at the face that the polarisation points towards, which can move a barrier by several tenths of an eV. It has doubts on spin, carriers that may spill into the film in r²SCAN+rVV10 and a barrier that electrons in the film probably pin.", "r²SCAN+rVV10": -5.26, "PBEsol": -4.82, "LDA": -5.28, "RPBE": -4.29}, {"member": "W(110)", "note": "Its cell has 79 Å², with an electrode strained by up to 2%.", "r²SCAN+rVV10": -4.07, "PBEsol": -3.8, "LDA": -4.27, "RPBE": -3.23}], "agreement": {"margin": 0.05, "all methods": {"on_each_member's_sign": {"agree": 9, "disagree": 0}, "on_each_pair's_order": {"agree": 33, "disagree": 1, "too_close_to_tell": 2}}, "PBEsol against r²SCAN+rVV10": {"on_each_member's_sign": {"agree": 9, "disagree": 0}, "on_each_pair's_order": {"agree": 33, "disagree": 0, "too_close_to_tell": 3}, "mean_difference": 0.23, "mean_absolute_difference_as_percent_of_the_mean_size": 7.5, "mean_absolute_difference_in_changes_between_members_as_percent_of_their_mean_size": 7.6}, "LDA against r²SCAN+rVV10": {"on_each_member's_sign": {"agree": 9, "disagree": 0}, "on_each_pair's_order": {"agree": 33, "disagree": 1, "too_close_to_tell": 2}, "mean_difference": -0.206, "mean_absolute_difference_as_percent_of_the_mean_size": 6.1, "mean_absolute_difference_in_changes_between_members_as_percent_of_their_mean_size": 5.9}, "RPBE against r²SCAN+rVV10": {"on_each_member's_sign": {"agree": 9, "disagree": 0}, "on_each_pair's_order": {"agree": 34, "disagree": 0, "too_close_to_tell": 2}, "mean_difference": 0.754, "mean_absolute_difference_as_percent_of_the_mean_size": 22.3, "mean_absolute_difference_in_changes_between_members_as_percent_of_their_mean_size": 12.5}}}]}